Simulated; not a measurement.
{"formula": "Li4SeO5", "space_group": "C2/c", "property": "lattice thermal conductivity", "of": {"temperature_K": 300}, "method": {"name": "the phonons' Boltzmann equation with three-phonon, four-phonon and isotope scattering, and wave-like tunnelling between branches, on forces from r²SCAN", "program": "The DFT code, phono3py 4.13 and FourPhonon 1.3, with our own scripts for the force constants", "known_error": "In our test of r²SCAN near 300 K on 44 crystals that are bonded in three dimensions, it lay typically 13% above single crystals' measured values and 50% above polycrystals', and one in ten was off by a factor of 2."}, "notes": ["The crystal is taken as perfectly ordered, and any mixing of its elements on one kind of site, as in a solid solution, would usually lower the conductivity, and greatly if their masses differ widely.", "The conductivity is a mean over directions, for the perfect lattice as it is at 0 K, whether or not that survives to this temperature.", "The force constants were fitted to the forces in 70 randomly displaced supercells, with Born charges found by perturbation theory with r²SCAN.", "The strongest bonds set the cubic forces' share, which says little of a loosely held atom.", "The carriers' medians are weighted by the heat that each mode carries, and that of the free path needn't be the product of the other two. These medians follow whichever modes still carry the heat, so more scattering can raise them.", "Branches are counted from the lowest at each wavevector.", "The phonons' mesh has 350 wavevectors, and a listed mode's share of the heat is that of all its equivalent wavevectors together. The modes nearest Γ also stand for the longer waves that the mesh misses, so their shares, and those of the lowest frequencies, depend on the mesh.", "Tunnelling between branches is in the conductivity, and is left out of the shares of the heat and of the medians.", "An element's sites are numbered in the order in which the structure lists them.", "Wavevectors q are in the reciprocal axes of the conventional cell.", "The remaining notes are on the crystal's structure and ground state.", "The gap in r²SCAN is typically 20 to 30% too narrow, by our tests."], "caution": "The crystal's structure or ground state is in some doubt; see the notes after the results.", "values": {"conductivity_W_per_m_K": 8.2, "conductivity_by_axis_W_per_m_K": {"a": 11, "b": 6.3, "c": 7.8}, "principal_conductivities_W_per_m_K": [6.2, 6.3, 12], "isotopically_pure_conductivity_W_per_m_K": 8.3, "conductivity_in_100_nm_grains_W_per_m_K": 5.4, "conductivity_by_axis_within_one_100_nm_grain_W_per_m_K": {"a": 7.5, "b": 4.1, "c": 5.0}, "frequency_below_which_heat_is_carried_in_100_nm_grains_cm-1": {"50%": 91, "90%": 201}, "percent_of_heat_by_the_lowest_three_branches_in_100_nm_grains": 74, "lattice_thermal_diffusivity_mm2_per_s": 2.7, "isochoric_heat_capacity_MJ_per_m3_K": 3.03, "heat_carriers": {"median_free_path_nm": 45, "median_speed_km_per_s": 3.9, "median_lifetime_ps": 10, "percent_of_heat_capacity_that_carries_half_the_heat": 0.75}, "frequency_below_which_heat_is_carried_cm-1": {"50%": 76, "90%": 145}, "percent_of_heat_by_frequency_cm-1": {"0 to 25": 2, "25 to 50": 24, "50 to 75": 23, "75 to 100": 22, "100 to 125": 14, "125 to 150": 7, "150 to 175": 2, "175 to 200": 1, "200 to 225": 1, "225 to 250": 1, "over 250": 4}, "percent_of_heat_by_branch": {"1": 29, "2": 33, "3": 21, "4": 5, "5": 4, "6": 1, "7 to 60": 7}, "modes_that_carry_the_most_heat": [{"branch": 1, "at": "q = (0, 0, 1/5)", "equivalent_wavevectors": 2, "frequency_cm-1": 31, "speed_km_per_s": 3.9, "lifetime_ps": 94, "percent_of_heat": 4.4}, {"branch": 2, "at": "q = (1/5, 0, 0)", "equivalent_wavevectors": 2, "frequency_cm-1": 35, "speed_km_per_s": 4.7, "lifetime_ps": 59, "percent_of_heat": 3.5}, {"branch": 2, "at": "q = (0, 1/7, 0)", "equivalent_wavevectors": 2, "frequency_cm-1": 42, "speed_km_per_s": 4.9, "lifetime_ps": 46, "percent_of_heat": 3.3}, {"branch": 2, "at": "q = (1/5, 1/7, 0)", "equivalent_wavevectors": 4, "frequency_cm-1": 42, "speed_km_per_s": 4.2, "lifetime_ps": 36, "percent_of_heat": 3.1}, {"branch": 1, "at": "q = (0, 1/7, 0)", "equivalent_wavevectors": 2, "frequency_cm-1": 23, "speed_km_per_s": 2.7, "lifetime_ps": 110, "percent_of_heat": 2.5}, {"branch": 2, "at": "q = (1/5, 1/7, −1/5)", "equivalent_wavevectors": 4, "frequency_cm-1": 54, "speed_km_per_s": 4.3, "lifetime_ps": 25, "percent_of_heat": 2.2}, {"branch": 3, "at": "q = (0, 0, 1/5)", "equivalent_wavevectors": 2, "frequency_cm-1": 54, "speed_km_per_s": 6.2, "lifetime_ps": 17, "percent_of_heat": 2.1}, {"branch": 3, "at": "q = (1/5, 1/7, 0)", "equivalent_wavevectors": 4, "frequency_cm-1": 78, "speed_km_per_s": 6.5, "lifetime_ps": 9.5, "percent_of_heat": 2.0}], "heat_capacity_weighted_anharmonic_linewidth_percent_of_frequency": 2.7, "cubic_forces_at_classical_thermal_displacements_percent_of_harmonic": 16, "four_phonon_percent_of_heat_carrying_phonons_scattering": 7, "tunnelling_percent_of_conductivity": 6}, "structure": {"cell": {"a": 8.692, "b": 5.725, "c": 7.797, "beta": 98.22}, "sites": [["Li", "8f", 0.1063, 0.1717, 0.4432], ["Li", "8f", 0.1984, 0.3354, 0.1464], ["Se", "4e", 0, 0.6714, 0.25], ["O", "4e", 0, 0.3711, 0.25], ["O", "8f", 0.0889, 0.1785, 0.9265], ["O", "8f", 0.178, 0.3288, 0.6596]], "relaxed_in": "r²SCAN", "starting_structure": "a calculated one from the Materials Project"}, "ground_state": {"method": "r²SCAN", "program": "dft", "energy_above_hull_meV_per_atom": 0, "magnetic_order": "none"}, "notes_on_the_results": {"notes": ["The direction of the lowest principal value lies 22° from the normal to a and b.", "The conductivity would be 8% higher without four-phonon scattering, and unchanged in the relaxation-time approximation.", "Our own correction for the longest sound waves, which phono3py's mesh samples poorly, gives 15% of the conductivity.", "The grains' walls are taken to scatter every phonon. The conductivity in grains includes 0.53 W/(m K) of tunnelling, which was calculated again with the walls' scattering added to the modes' widths. The values by axis within one grain include tunnelling.", "Tunnelling isn't calculated again for the mean values without four-phonon scattering and with one isotope of each element, but is held at 0.53 W/(m K).", "By the fitted force constants, the lowest optical mode at Γ is 122 cm⁻¹, moving the atoms mostly along a, with 50% of its kinetic energy on Se and 44% on O (18% on O3 and 14% on O2); and the lowest mode of the waves that double the cell, at q = (0, 0, 1/2), is 74 cm⁻¹, with 43% of its kinetic energy on O (17% on O2 and 16% on O3), 42% on Se and 15% on Li. A mode can be low because its atoms are heavy, so these shares needn't show which atom is held most loosely.", "A separate calculation of its harmonic spectrum, by frozen waves, found no imaginary mode at its own wavevectors.", "The remaining notes are on the crystal's structure and ground state.", "Learned potentials relaxed some other structures of this formula and put them higher, and DFT didn't calculate them, so one may still be lower."]}, "run_times": {"this_property": ["Drawing of randomly displaced supercells: 2 s on 4 vCPUs (Intel Xeon).", "r²SCAN single point, 70 runs: from 6 s (100 atoms, 4 k-points) to 18 s (100 atoms, 2×2×2 k-mesh) on 16 vCPUs (AMD EPYC), summing to 11 min.", "r²SCAN single point, 4 runs (60 atoms, 6 k-points): 13 to 14 s each on 4 vCPUs (AMD EPYC), summing to 53 s.", "r²SCAN DFPT permittivity and Born charges with their ground state (20 atoms, 48 k-points, further k-points of its own for the field's response): 12 s on 16 vCPUs (AMD EPYC).", "phono3py and FourPhonon, phonon Boltzmann transport with three-phonon scattering and randomly sampled four-phonon processes, after a fit of force constants to given forces (20 atoms, 350 three-phonon q-points): 6.5 min on 16 vCPUs (Intel Xeon).", "Together these used 4.8 vCPU-hours."]}}